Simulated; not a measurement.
{"formula": "BaSr6Ca6", "space_group": "P6/mmm", "property": "magnetic ground state among collinear orders", "method": {"name": "r²SCAN", "program": "dft", "known_error": "On metals with no moment on V to Ni or in an f shell in our tests, it told rightly whether a magnet has a net moment or is an antiferromagnet in 4 of 7, gave moments to 7 of 18 that have no magnetic order, and made weak magnets' moments several times too large. Its competing phases and elements may have used any of our builds. Put on one zero, their energies agreed within 0.13 meV per atom in nine of ten, but about one magnetic run in fifty ended in another state."}, "notes": ["The moments are spins alone, and a site's is that within a sphere whose radius is about 0.4 of its atom's shortest bond.", "A label such as Sr1 counts that element's sites, in the structure's order."], "caution": "Some of these results are doubtful; see the notes after them.", "structure": {"cell": {"a": 7.66, "c": 13.669}, "sites": [["Ba", "1a", 0, 0, 0], ["Sr", "2c", "1/3", "2/3", 0], ["Sr", "2d", "1/3", "2/3", 0.5], ["Sr", "2e", 0, 0, 0.3503], ["Ca", "6i", 0.5, 0, 0.2413]], "relaxed_in": "r²SCAN", "starting_structure": "a calculated one from the Alexandria database"}, "values": {"magnetic_order": "antiferromagnetic", "kind_of_order_is_decided_in_this_method": true, "net_moment_μB_per_formula_unit": 0.0}, "ground_state": {"method": "r²SCAN", "program": "dft", "energy_above_hull_meV_per_atom": 67}, "notes_on_the_results": {"notes": ["By their coarse meshes of k-points, the list's energies can be several meV off.", "Spins are opposed in 2/3 of the Ba–Ba pairs at 7.66 Å. The spins form alternating (101) layers, 6.0 Å apart. DFT often gives a metal weak moments that the real one lacks, so this one's may not be real.", "This is the lowest state found from five collinear starts. The list's distances and energies, per Ba, are from rougher runs with fewer k-points, on the structure relaxed from parallel spins. With the two compared states relaxed and with the full k-points, this state lies 28 meV per Ba below parallel spins. The list leaves out the state without moments, which lies at +160.", "In its magnetic order, a distortion strains the crystal by up to 0.5% and shifts atoms by up to 0.02 Å, which is averaged out in the structure that is given."]}}